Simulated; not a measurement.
{"formula": "BiGaO3", "space_group": "R3c", "property": "band gap", "method": {"name": "HSE06, without phonons or spin–orbit coupling, but for the values that name the coupling", "program": "dft", "known_error": "In our tests on 56 compounds of Tl, Pb or Bi, HSE06 without spin–orbit coupling missed the measured gap by 0.5 eV on average, and was usually too wide."}, "notes": ["HSE06's band edges were sought on its k-mesh, at points where the ground state's bands lie at or near their edges, and where its own levels pointed to a narrower gap. So a place that symmetry doesn't fix is usually taken from those bands, and is only rough.", "The change that spin–orbit coupling makes to the gap is from HSE06 made self-consistent with it.", "In our tests on 16 gaps under 4 eV, HSE06 with the coupling was 0.2 eV narrower than measured on average, and it can be 1 eV narrower in an ionic crystal.", "Coordinates of k are in the reciprocal axes of the conventional cell."], "caution": "The crystal's structure or ground state is in some doubt; see the notes after the results.", "structure": {"cell": {"a": 5.528, "c": 13.744}, "sites": [["Bi", "6a", 0, 0, 0], ["Ga", "6a", 0, 0, 0.2228], ["O", "18b", 0.1174, 0.3508, 0.2878]], "relaxed_in": "r²SCAN", "starting_structure": "a calculated one from the Materials Project"}, "values": {"band_gap_eV": 4.3, "gap_type": "indirect", "valence_top_at": "near k = (0, 0.25, 1.19)", "conduction_bottom_at": "zone-boundary point k = (0, 0.5, 1)", "least_direct_gap_eV": 4.47, "least_direct_gap_at": "zone-boundary point k = (0, 0.5, 1)", "band_gap_with_spin_orbit_eV": 3.87, "least_direct_gap_with_spin_orbit_eV": 4.04}, "ground_state": {"method": "r²SCAN", "program": "dft", "energy_above_hull_meV_per_atom": 51, "band_gap_eV": 3.6, "band_gap_with_spin_orbit_eV": 3.16, "magnetic_order": "none"}, "notes_on_the_results": {"notes": ["The remaining notes are on the crystal's structure and ground state.", "Another structure of this formula, a measured one (COD 4002370) in space group Pcca, lies 35 meV per atom below the crystal."]}, "run_times": {"this_property": ["HSE06 single point with band energies, 2 runs (10 atoms): 12 s (3×3×3 k-mesh, bands at 4 k-points) and 15 s (50 k-points, bands at 3 k-points) on 16 vCPUs (AMD EPYC).", "HSE06+SOC single point with band energies (10 atoms, 3×3×3 k-mesh, bands at 4 k-points): 81 s on 16 vCPUs (AMD EPYC).", "Together these used 29 vCPU-minutes."]}}